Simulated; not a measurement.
{"formula": "PtAuZn2", "space_group": "I4/mmm", "property": "relaxed structure and formation energy", "method": {"name": "r²SCAN", "program": "dft", "known_error": "On alloys and other crystals with few anions or none in our tests, it missed measured formation enthalpies by 0.05 eV per atom and volumes by 1.5% on average. Its competing phases and elements may have used any of our builds. Put on one zero, their energies agreed within 0.13 meV per atom in nine of ten, but about one magnetic run in fifty ended in another state."}, "notes": ["A learned potential took the relaxation's first steps, and DFT finished it. No distortion of lower symmetry was looked for, except any that an order of spins or orbitals brings, so the crystal may be unstable against one.", "The values with spin–orbit coupling rest on a further run, with no atom moved. All the others leave it out.", "The hull is built from a list of measured and predicted phases of these elements, in the same method. Most of those were relaxed by a learned potential and then loosely by DFT, which in a few left the potential's cell as it was.", "In our tests the cohesive energies of 22 transition metals missed by 0.4 eV per atom on average, and a compound carries its elements' errors in proportion.", "The states at the Fermi level are averaged over about 0.1 eV.", "The formation energy is relative to fcc Pt, fcc Au and hcp Zn."], "values": {"formation_energy_eV_per_atom": -0.397, "energy_above_hull_meV_per_atom": 35, "cohesive_energy_eV_per_atom": 3.41, "band_gap_eV": 0.0, "states_at_fermi_level_per_eV_per_atom": 0.33, "unenhanced_sommerfeld_coefficient_mJ_per_K2_per_mol_of_atoms": 0.78, "density_g_per_cm3": 14.65, "volume_Å3_per_atom": 14.82, "magnetic_order": "none", "formation_energy_with_spin_orbit_eV_per_atom": -0.389, "band_gap_with_spin_orbit_eV": 0.0, "states_at_fermi_level_with_spin_orbit_per_eV_per_atom": 0.31, "dimensions_of_bonding": 3, "is_polar": false, "nearest_neighbours_Å": {"Au–Zn": 2.73, "Pt–Zn": 2.73}, "neighbours": {"Pt": "8 Zn at 2.73 Å and 4 Au at 2.83 Å [cuboctahedron]", "Au": "8 Zn at 2.73 Å and 4 Pt at 2.83 Å [cuboctahedron]", "Zn": "4 Pt at 2.73 Å, 4 Au at 2.73 Å and 4 Zn at 2.83 Å [cuboctahedron]"}, "lowest_mixture_of_other_formulas": [{"formula": "AuZn", "space_group": "P2_13", "share_of_atoms": 0.5, "formation_energy_eV_per_atom": -0.232, "structure_is_by_analogy": true}, {"formula": "PtZn", "space_group": "P4/mmm", "share_of_atoms": 0.5, "formation_energy_eV_per_atom": -0.632, "structure_is_from": "the Materials Project"}], "energy_above_that_mixture_meV_per_atom": 35}, "structure": {"cell": {"a": 4.002, "c": 7.403}, "sites": [["Pt", "2a", 0, 0, 0], ["Au", "2b", 0, 0, 0.5], ["Zn", "4d", 0, 0.5, 0.25]], "relaxed_in": "r²SCAN", "before_relaxation": {"source": "a calculated one from the Alexandria database", "space_group": "I4/mmm", "cell": {"a": 4.079, "c": 7.377}, "sites": [["Pt", "2a", 0, 0, 0], ["Au", "2b", 0, 0, 0.5], ["Zn", "4d", 0, 0.5, 0.25]]}}, "notes_on_the_results": {"notes": ["Another structure of this formula, one from Alexandria in space group P4/mmm, lies 19 meV per atom below the crystal. That structure has a formation energy of −0.417 eV per atom and 14.9 Å³ per atom, and is listed with 4 atoms in its primitive cell. On its own mesh of k-points, that structure's gap is zero in r²SCAN.", "The AuZn in the mixture lies 10 meV per atom below a measured form, which is in space group Pm-3m (COD 1510322).", "No lower state came from starting with parallel spins."]}, "run_times": {"relaxation_and_ground_state": ["The learned potential PET-MAD, first guess at the structure, which DFT may not use (4 atoms): 11 s on 4 vCPUs (Intel Xeon).", "r²SCAN single point, 4 runs (4 atoms): from 5 s (600 k-points, light settings) to 8 s (600 k-points, spin-polarised, light settings) on 4 vCPUs (Intel Xeon), summing to 26 s.", "r²SCAN relaxation (4 atoms, 9×9×9 k-mesh, 7 steps): 13 s on 4 vCPUs (Intel Xeon).", "r²SCAN relaxation (4 atoms, 3,456 k-points, 7 steps): 16 s on 16 vCPUs (AMD EPYC).", "r²SCAN single point with band energies (4 atoms, 800 k-points, bands at 301 k-points): 16 s on 4 vCPUs (Intel Xeon).", "r²SCAN single point with density of states (4 atoms, 14×14×14 k-mesh): 16 s on 4 vCPUs (Intel Xeon).", "r²SCAN+SOC single point with density of states (4 atoms, 14×14×14 k-mesh): 8 s on 16 vCPUs (AMD EPYC).", "Together these used 12 vCPU-minutes."]}}